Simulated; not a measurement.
{"material": "amorphous In₈₃Si₉Al₈ oxide", "family": "amorphous oxide semiconductors", "design": {"base": "In", "second": "Si", "second_percent": 9, "third": "Al", "third_percent": 8, "fourth": null, "fourth_percent": 0}, "nominal_atomic_percent": {"Al": 3.14, "In": 32.61, "O": 60.71, "Si": 3.54}, "method": "One cell of this glass, which learned potentials quenched from the melt and DFT then relaxed. One cell's values scatter about the glass's. Springs kept the hot anions from pairing. So fast a quench leaves more disorder than a real glass has, and the composition may really crystallise or unmix. VASP then calculated the cells in r²SCAN+rVV10 at one k-point, without spin. A cell counts as relaxed if no force is over 0.15 eV/Å. A learned potential proposes how the ions follow a strain or a field, and directions in which it slides are pinned. That can leave one cell's modulus a fifth too high. The moduli are Voigt's averages, an upper bound. Neighbours are counted within 1.32 times the cation's usual distance to its three nearest anions, and their means are over the cations. The mean bond length averages each kind of bond's median. The formation energy is from the elements' crystals and molecules, whose runs had their own cutoff and k-meshes, with no correction. The electrons' responses are plain r²SCAN's. The spectrum is of independent electrons on a finer mesh, with the empty bands raised by HSE06's shift. Tauc's line is fitted where α is 30,000 to 200,000 per cm, and no gap is given where it ends well below the cells' lowest transitions. The index is at 633 nm, from ε∞ in a finite field, with that spectrum's dispersion.", "check_against_measurements": {"summary": "Against measurements on dense films and bulk glasses of oxides and oxynitrides, this method's mean error, and its root-mean-square error in a change, were: density 1% low and 5% (45 cases); Young's modulus 18% low and 21% (29 cases); index 1% high and 3% (34 cases); dielectric constant κ 3% low and 37% (76 cases); Tauc gap 13% low and 23% (31 cases, and 1 with no value). Over amorphous materials of all sorts, they were 1% high and 2% for 50 bond lengths, and 1% high and 13% for 53 coordination numbers. No formation energy or thermal conductivity was compared.", "properties": {"density": {"bar": "met", "least_change_taken_as_resolved": "12%"}, "Young's modulus": {"bar": "missed, with an error in a change of 21% (23% among films), against a bar of 11% and 64% for predicting no change", "least_change_taken_as_resolved": "26%"}, "refractive index": {"bar": "missed, with an error in a change of 4.1% among films, against a bar of 3.5% and 19% for predicting no change", "least_change_taken_as_resolved": "7%"}, "dielectric constant κ": {"bar": "missed, with an error in a change of 37% (45% among films), against a bar of 15% and 90% for predicting no change", "least_change_taken_as_resolved": "57%"}, "mean bond length": {"bar": "missed, with an error in a change of 2.7% among films, against a bar of 2% and 22% for predicting no change", "least_change_taken_as_resolved": "4%"}, "mean coordination number": {"bar": "missed, with an error in a change of 13% (15% among films), against a bar of 10% and 69% for predicting no change", "least_change_taken_as_resolved": "17%"}}}, "atoms_in_the_cell": {"Al": 3, "In": 33, "O": 60, "Si": 3}, "density_g_per_cm3": 6.286, "youngs_modulus_gpa": 105.138, "mean_coordination": 5.436, "mean_bond_length_angstrom": 2.109, "formation_energy_ev_per_atom": -2.004, "bulk_modulus_gpa": 103.378, "shear_modulus_gpa": 39.511, "failures": [], "structure_from_the_learned_potential": {"cubic_cell_side_angstrom": 10.937, "positions_angstrom": {"Al": [[0.612, 1.731, 3.512], [10.563, 3.407, 5.79], [9.728, 4.395, 8.25]], "In": [[5.152, 3.128, 1.681], [4.449, 5.96, 10.042], [8.394, 7.627, 2.337], [5.292, 6.83, 2.28], [1.883, 1.112, 9.067], [10.466, 4.75, 2.784], [2.727, 4.774, 4.354], [2.157, 3.305, 0.943], [5.367, 1.565, 4.862], [7.274, 8.267, 10.211], [6.91, 0.915, 10.324], [2.364, 7.659, 7.014], [5.362, 8.135, 5.325], [9.965, 7.422, 7.83], [2.489, 1.94, 5.987], [4.894, 2.87, 7.707], [0.766, 9.66, 0.881], [5.147, 10.302, 7.889], [0.359, 10.241, 6.014], [7.61, 4.523, 0.34], [8.211, 9.801, 5.511], [1.801, 4.585, 8.738], [0.87, 7.501, 4.084], [9.783, 10.445, 9.062], [8.547, 6.264, 5.115], [6.701, 5.465, 7.812], [2.954, 10.036, 3.376], [5.913, 4.729, 4.742], [10.034, 2.593, 0.239], [2.055, 6.663, 1.148], [8.302, 2.302, 3.538], [6.188, 10.048, 2.537], [7.923, 1.731, 7.032]], "O": [[10.115, 1.954, 4.557], [6.358, 1.46, 8.348], [5.427, 4.354, 9.032], [1.75, 6.296, 5.56], [1.465, 5.723, 2.907], [7.37, 8.843, 3.829], [3.01, 6.232, 8.414], [3.7, 0.07, 9.575], [4.445, 6.051, 4.11], [7.404, 1.086, 5.14], [0.651, 10.635, 10.024], [9.633, 9.265, 1.694], [8.999, 0.939, 10.345], [6.691, 8.288, 1.274], [8.739, 5.66, 7.421], [6.355, 9.705, 6.288], [0.554, 2.908, 2.177], [2.598, 4.979, 10.735], [0.626, 8.723, 7.572], [10.581, 5.892, 9.234], [2.784, 10.567, 1.186], [4.733, 0.412, 3.333], [0.949, 2.703, 10.166], [6.187, 6.884, 9.242], [1.164, 0.825, 7.142], [9.524, 4.442, 4.712], [6.303, 3.043, 3.521], [5.442, 10.908, 0.69], [8.894, 3.527, 1.854], [7.214, 6.024, 3.319], [8.179, 0.379, 2.551], [10.91, 0.447, 2.259], [0.337, 4.39, 7.291], [6.505, 6.447, 5.959], [1.669, 8.52, 2.395], [8.742, 6.509, 0.344], [5.721, 5.151, 0.948], [8.905, 3.841, 9.758], [4.133, 8.647, 6.979], [6.696, 10.013, 9.317], [9.942, 10.084, 4.284], [9.465, 2.947, 7.168], [9.316, 7.989, 5.956], [2.829, 2.825, 8.082], [1.231, 3.28, 4.897], [6.582, 3.643, 6.509], [9.943, 6.778, 3.425], [3.749, 1.985, 0.398], [1.844, 9.083, 5.077], [4.092, 3.367, 5.432], [4.337, 0.971, 6.61], [6.72, 2.601, 0.505], [3.419, 3.733, 2.558], [3.95, 7.265, 0.706], [0.408, 7.56, 0.171], [4.65, 8.663, 3.395], [9.163, 8.515, 9.397], [1.916, 0.779, 4.235], [10.877, 5.051, 0.715], [9.307, 10.847, 7.076]], "Si": [[9.605, 10.519, 2.735], [3.911, 0.346, 0.268], [10.331, 6.313, 10.806]]}}, "structure_relaxed_by_dft": {"cubic_cell_side_angstrom": 10.909, "positions_angstrom": {"Al": [[0.613, 1.737, 3.51], [10.521, 3.364, 5.77], [9.713, 4.351, 8.223]], "In": [[5.131, 3.119, 1.67], [4.44, 5.969, 10.015], [8.357, 7.601, 2.318], [5.262, 6.82, 2.275], [1.91, 1.154, 9.068], [10.437, 4.732, 2.765], [2.687, 4.796, 4.364], [2.142, 3.344, 0.935], [5.356, 1.573, 4.864], [7.293, 8.229, 10.186], [6.938, 0.876, 10.321], [2.337, 7.691, 6.999], [5.338, 8.107, 5.332], [9.972, 7.376, 7.76], [2.484, 1.973, 6.002], [4.905, 2.849, 7.735], [0.773, 9.647, 0.884], [5.152, 10.272, 7.887], [0.39, 10.295, 5.945], [7.575, 4.505, 0.313], [8.218, 9.748, 5.486], [1.791, 4.61, 8.715], [0.784, 7.509, 4.118], [9.875, 10.36, 8.976], [8.501, 6.212, 5.084], [6.7, 5.435, 7.8], [2.94, 9.996, 3.39], [5.846, 4.713, 4.738], [10.004, 2.532, 0.239], [2.04, 6.671, 1.171], [8.276, 2.32, 3.541], [6.161, 10.025, 2.544], [7.908, 1.668, 7.018]], "O": [[10.086, 1.904, 4.562], [6.352, 1.424, 8.348], [5.442, 4.334, 9.052], [1.674, 6.293, 5.587], [1.442, 5.734, 2.927], [7.348, 8.806, 3.822], [3.025, 6.235, 8.356], [3.713, 0.074, 9.557], [4.4, 6.069, 4.117], [7.386, 1.052, 5.113], [0.709, 10.627, 10.008], [9.588, 9.243, 1.651], [9.025, 0.885, 10.267], [6.661, 8.269, 1.269], [8.733, 5.626, 7.387], [6.392, 9.621, 6.331], [0.549, 2.901, 2.167], [2.598, 5.009, 10.7], [0.596, 8.777, 7.568], [10.591, 5.86, 9.187], [2.781, 10.544, 1.205], [4.692, 0.415, 3.35], [0.936, 2.73, 10.135], [6.188, 6.859, 9.216], [1.143, 0.87, 7.153], [9.461, 4.378, 4.68], [6.272, 3.036, 3.512], [5.435, 0.003, 0.729], [8.872, 3.516, 1.831], [7.164, 5.99, 3.307], [8.147, 0.392, 2.527], [10.874, 0.464, 2.229], [0.347, 4.327, 7.257], [6.482, 6.415, 5.953], [1.62, 8.509, 2.423], [8.725, 6.495, 0.313], [5.694, 5.145, 0.942], [8.901, 3.827, 9.742], [4.108, 8.664, 6.963], [6.653, 9.959, 9.339], [9.937, 10.024, 4.232], [9.42, 2.919, 7.143], [9.359, 7.925, 5.87], [2.842, 2.849, 8.08], [1.209, 3.258, 4.852], [6.548, 3.61, 6.492], [9.886, 6.733, 3.389], [3.716, 1.994, 0.389], [1.848, 9.048, 5.094], [4.059, 3.391, 5.42], [4.324, 0.972, 6.606], [6.709, 2.581, 0.501], [3.403, 3.742, 2.561], [3.928, 7.287, 0.704], [0.424, 7.574, 0.126], [4.634, 8.646, 3.401], [9.15, 8.467, 9.312], [1.86, 0.739, 4.282], [10.886, 5.08, 0.719], [9.312, 10.808, 7.021]], "Si": [[9.571, 10.496, 2.698], [3.907, 0.353, 0.28], [10.322, 6.316, 10.753]]}}, "run_times": ["melt and quench on the learned potential PET-MAD-S 1.6 (with VASP's single points, to correct its pressure), 6 runs (99 to 102 atoms): 2,181 to 4,848 s each on 16 vCPUs (AMD EPYC, Intel Xeon).", "r²SCAN+rVV10 relaxation in VASP, 6 runs (99 to 102 atoms): 898 to 4,885 s each on 16 vCPUs (AMD EPYC, Intel Xeon).", "r²SCAN response to a field in VASP, 4 runs (99 to 102 atoms): 2,016 to 2,932 s each on 16 vCPUs (AMD EPYC).", "r²SCAN+rVV10 force constants in VASP, 4 runs (99 to 102 atoms): 1,012 to 1,305 s each on 16 vCPUs (AMD EPYC).", "r²SCAN+rVV10 elastic constants in VASP, 6 runs (99 to 102 atoms): 1,462 to 2,027 s each on 16 vCPUs (AMD EPYC, Intel Xeon).", "HSE06 levels in VASP, 4 runs (99 to 102 atoms): 296 to 420 s each on 16 vCPUs (AMD EPYC).", "r²SCAN optical spectrum in VASP, 4 runs (99 to 102 atoms): 2,013 to 2,326 s each on 16 vCPUs (AMD EPYC)."]}